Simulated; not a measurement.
{"formula": "Ba2TiSi2O8", "space_group": "P4bm", "property": "point defect", "of": {"defect": "Ba vacancy"}, "method": {"name": "r²SCAN supercell at one k-point, searched from several starting structures in PBEsol, corrected for its size, and set against HSE06's band edges", "program": "VASP 6.6.1, with our DFT code for the band edges and the permittivity, and pydefect 0.10.1 for the correction", "known_error": "This sort of defect wasn't checked systematically, but donors' levels deeper than 0.1 eV were 0.4 eV from measured ones on average, and anion vacancies' 0.6 eV, and localised holes were up to 0.8 eV too deep; formation energies were 0.5 eV off for Schottky and Frenkel pairs, nearly all in halides, and a like calculation of neutral oxygen vacancies was 0.8 eV off."}, "notes": ["Charges from +2 to −2 were calculated, in a supercell of 52 atoms whose images lie 10.0 Å apart. There, at one mean-value k-point, away from Γ, VASP relaxed 34 defect structures with PBEsol, and then, with r²SCAN, the best at each charge that the defect held. A relaxation stops, often at its first step in the second functional, once it is predicted to gain under 4 meV more in the first or 8 meV in the second, and that gain is counted. One that runs out of steps may have up to 50 meV left. The size correction (after Kumagai and Oba) uses a static permittivity of 8.1 to 16.4 by axis.", "Only the nearest neighbours are listed, so longer bonds may be left out. In such a compound of Ti, HSE06's gap may be too wide as well as too narrow, and the levels' depths err with it. The edges' error also passes into the formation energies of charged states, and of those with a shallow or localised carrier.", "The remaining notes are on the crystal's structure and ground state.", "In a wide-gap oxide of Ti, V, Nb, Ta, Mo or W, the gap in r²SCAN is typically 0 to 15% below the measured edge of absorption, by our tests."], "caution": "Some of these results are doubtful; see the notes after them.", "structure": {"cell": {"a": 8.552, "c": 5.214}, "sites": [["Ba", "4c", 0.1731, 0.6731, 0], ["Ti", "2a", 0, 0, 0.4596], ["Si", "4c", 0.3719, 0.8719, 0.4831], ["O", "2a", 0, 0, 0.7833], ["O", "2b", 0.5, 0, 0.3673], ["O", "4c", 0.3736, 0.8736, 0.7884], ["O", "8d", 0.0772, 0.2073, 0.3518]], "relaxed_in": "r²SCAN", "starting_structure": "a measured one from the Crystallography Open Database"}, "values": {"host_band_gap_eV": 5.85, "stable_charges": [0, -1, -2], "further_charges_may_be_stable": true, "transition_levels": [{"charges": "0/-1", "above_valence_band_eV": null, "below_conduction_band_eV": null}, {"charges": "-1/-2", "above_valence_band_eV": 1.98, "below_conduction_band_eV": 3.87, "kind": "hole localised at the defect"}], "formation_energy_with_fermi_level_at_valence_band_top_eV": {"0": 4.7, "-1": 5.64, "-2": 7.63}, "formation_energy_with_fermi_level_in_mid_gap_eV": 1.78, "growth_for_these_energies": {"favours_the_defect": "most", "chemical_potentials_from_elements_at_0_K_eV": {"Ba": -6.07}, "in_equilibrium_with": ["O₂ gas at 1000 K and 1 bar", "solid Ba₄Ti₁₃O₃₀ from the Materials Project", "solid BaTiSi₃O₉ from the Materials Project"]}, "opposite_growth": {"chemical_potentials_from_elements_at_0_K_eV": {"Ba": -2.11}, "in_equilibrium_with": ["solid BaSiO₃ from the Materials Project", "solid BaTiO₃ from the Materials Project", "solid Ti₅Si₃O (structure by analogy)"], "adds_to_formation_energy_eV": 3.96}, "unpaired_electrons": {"0": 0, "-1": 1, "-2": 0}, "capture_of_a_carrier": {"charge_before": -1, "captures": "electron", "zero_phonon_line_eV": 3.87, "relaxation_energy_eV": 1.4, "mean_phonon_energy_meV": 76, "huang_rhys_factor": 18.3, "classical_barrier_to_nonradiative_capture_eV": 1.09, "emission_peak_if_radiative_eV": 2.47, "emission_width_at_300_K_eV": 0.81}}, "ground_state": {"method": "r²SCAN", "program": "our DFT code", "energy_above_hull_meV_per_atom": 0, "magnetic_order": "none"}, "notes_on_the_results": {"notes": ["Aligned by the mean electrostatic potential, HSE06's valence-band top lies 0.80 eV below r²SCAN's, and its conduction-band bottom 0.70 eV above r²SCAN's, whose gap is 4.36 eV with the supercell's settings. Unless it is said below, a deep level stays put while those edges move, so its depth changes by that edge's shift.", "The level (0/−1) isn't settled, since if the localised hole comes out too deep, it comes out too near the valence band. The crossing (0/−2) doesn't depend on that, and lies 1.46 eV above the valence-band top. At the level (−1/−2) the hole is localised on a single O (one with 2 Ba and 1 Si neighbours). Its energy is taken from the orbital that it empties, in the distorted cell with that orbital filled, since r²SCAN would spread it out, and moves with the valence-band top from r²SCAN to HSE06.", "At a charge of −2, its 8 nearest O (at first 2.66 to 3.00 Å away) move by up to 0.2 Å outwards. At a charge of 0, one O atom nearby moves 2.0 Å towards the site, and then has 1 Si at 1.59 Å and 1 Ti at 2.02 Å, while one other O atom moves 1.9 Å, and two O have formed a bond of 1.50 Å. At a charge of −1 the defect has the localised hole. 82% of its orbital is on one O, with 10% on another O nearby. The first O's bond to Si, of 1.58 Å, lengthens by 0.09 Å, and its 2 bonds to Ba, of 2.68 Å, lengthen by 0.15 Å.", "At a charge of −1 the defect can capture an electron from the conduction-band bottom, which frees 3.87 eV. The atoms then move, by 4.2 amu^½ Å in mass-weighted distance, and give 1.40 eV to phonons, so the emission peaks at 2.47 eV. Of that relaxation, 0.51 eV is the correction for the cell's size, mostly for the ions' polarisation beyond it. The motion and its forces are only those within the cell. By the forces that set off that motion, the phonons' mean energy is 76 meV, and so the Huang–Rhys factor is 18. That makes the band 0.77 eV wide at half its height in the cold, and 0.81 eV at 300 K. The two states' parabolas cross 1.1 eV up, which is the classical barrier to capture without light. Any error in HSE06's gap passes into these energies. Stiff modes rule the phonons' mean energy, so the Huang–Rhys factor is a lower bound. The electron is taken from its band's edge, though by this method it first traps itself in this crystal, by 1.14 eV, which would lower the zero-phonon line by as much. In our tests in GaN, this method's emission peaks were 0.15 to 0.9 eV too low.", "At a charge of +2 at least one starting structure didn't settle, or rearranged the whole cell, and is left out. At a charge of 0 or above, the vacancy's holes can bond the anions around it in many ways. So further starting structures brought those anions together, or moved one towards the empty site. The most promising new structures, if any, were also relaxed in r²SCAN, and count where it finds them clearly lower. A still lower one isn't ruled out. At a charge of +1, r²SCAN's own state would be stable. It is left out, since this method can't put a further hole's energy on the same footing as the trapped first one's, so the defect may well turn positive.", "These further numbers aren't settled. A state at a charge of +1 isn't counted, since this method can't put a further, loosely held hole on the same footing as the trapped first one. If it is counted, then by r²SCAN's own states, at +1, 0, −1 and −2, without the trapped one, (+1/0) lies 1.01 eV above the valence-band top.", "By this method a hole also traps itself in the perfect crystal, by 0.80 eV, so no more than the rest of its depth binds it to the defect.", "These numbers aren't settled, and are only for information. Counted from the valence-band top, the runs put the level (0/−1) at 0.95 eV.", "O₂ is taken as no richer than at 1000 K and 1 bar, and all else is at 0 K. With the Fermi level less than 2.04 eV below the conduction-band bottom its energy is below zero, so it would form until it had pushed the Fermi level back."]}, "run_times": {"this_property": ["Our DFT code, r²SCAN single point (26 atoms, 24 k-points): 9 s on 4 vCPUs (Intel Xeon 6975P-C).", "Our DFT code, HSE06 single point with band energies (26 atoms, 16 k-points, bands at 5 k-points): 2.0 min on 16 vCPUs (AMD EPYC).", "Our DFT code, r²SCAN single point with band energies (26 atoms, 54 k-points, bands at 4 k-points): 25 s on 4 vCPUs (Intel Xeon 6975P-C).", "Our DFT code, r²SCAN DFPT Γ-point phonons, permittivity and Born charges with their ground state (26 atoms, 24 k-points, further k-points of its own for the field's response): 98 s on 16 vCPUs (AMD EPYC).", "pydefect, finite-size charge corrections, 30 runs: 2 to 3 s each on 4 vCPUs, summing to 66 s.", "Its runs, timed or not, include those on the perfect crystal, and any on an element, but not those behind its hull of competing phases."]}}